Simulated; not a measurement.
{"material": "amorphous Al₀.₉Si₀.₁O₀.₃₄N₀.₈ on 4H-SiC", "family": "amorphous insulators on GaN and silicon carbide", "design": {"channel": "4H-SiC", "host": "Al", "guest": "Si", "share": 0.1, "nitrogen": 0.7}, "what": "one periodic stack of amorphous Al₀.₉Si₀.₁O₀.₃₄N₀.₈ and 4H-SiC(0001), with two interfaces", "formula": "Al55C120H24N55O24Si126", "method": "Quenched from the melt with the learned potential PET-MAD, and partly relaxed in r²SCAN with the channel's inner planes held. The barriers use this stack's line-up, HSE06 edges for the channel, and dielectric-dependent PBE0 edges for the vibrating glass. The channel is two mirrored halves, whose backs are capped with hydrogen and face each other across a gap.", "check_against_measurements": {"summary": "Barriers for holes were compared with 18 photoemission values from three groups, mostly of simple oxides on GaN. A change of insulator within one group's values was 0.63 eV off, against 1.03 eV for predicting no change, but among the metal oxides alone it was hardly better than predicting no change. Barriers for electrons failed the same check (1.6 eV off, no better than no change), and oxynitrides, the interface's own dipole and the other properties are unchecked.", "properties": {"barrier for holes": {"bar": "missed, with an error in a change of 0.63 eV, where 0.5 was allowed and predicting no change gives 1.03", "least_change_taken_as_resolved": "0.65 eV"}}, "failed": {"barrier for electrons": "an error in a change of 1.63 eV, against a bar of 0.50 and 1.60 for predicting no change"}}, "known_limit": "Against 12 measured cases on GaN and SiC, ten of this method's conduction edges were within about 0.8 eV, as often high as low. MgO's was about 3 eV too low, and that of an oxide of Al and Ti 1.5 eV too high. So a change in the barrier for electrons between insulators was no better than predicting none.", "caveats": ["By our own rule, a cell is partly crystallised if its cations' strongest Bragg peak is over half a perfect crystal's. Glassy ones have 0.15 to 0.4 of it, and some lie between.", "The hybrid's gaps of these glasses can miss those of real films by about 2 eV either way. Silica's is 9.9 eV against a measured 8.9 (Afanas'ev and Stesmans, 2000), and MgO's barriers on GaN are 2.3 eV for holes and 0.1 for electrons, against a measured 1.2 and 2.8 (Supardan and colleagues, 2019)."], "quench_ps": 13.8, "partly_crystallised": false, "strongest_bragg_peak_of_the_cations": 0.389, "barriers_ev": {"electrons": 0.02, "holes": 1.36}, "r2scan_gap_at_one_k_point_ev": 2.746, "largest_force_left_ev_angstrom": 0.066, "structure_from_learned_potential": {"lattice_angstrom": [[9.228, 5.328, 0.0], [-9.228, 5.328, 0.0], [0.0, 0.0, 45.068]], "sites_fractional": [["Si", 0.9995, 0.5061, 0.6087], ["Si", 0.1638, 0.8403, 0.6086], ["Si", 0.9975, 0.0046, 0.6077], ["Si", 0.163, 0.3422, 0.6078], ["Si", 0.3355, 0.674, 0.607], ["Si", 0.3343, 0.1733, 0.6074], ["Si", 0.4957, 0.5012, 0.6094], ["Si", 0.6687, 0.8396, 0.6088], ["Si", 0.5018, 0.0043, 0.6092], ["Si", 0.6636, 0.3323, 0.6103], ["Si", 0.8294, 0.6666, 0.6088], ["Si", 0.8358, 0.1734, 0.6092], ["C", 0.1676, 0.6732, 0.5945], ["C", 0.3342, 0.0054, 0.5948], ["C", 0.1671, 0.1738, 0.5947], ["C", 0.3323, 0.5049, 0.5942], ["C", 0.5012, 0.8386, 0.5944], ["C", 0.5008, 0.3376, 0.5948], ["C", 0.6628, 0.6685, 0.5949], ["C", 0.8322, 0.0054, 0.5939], ["C", 0.6666, 0.1696, 0.595], ["C", 0.8296, 0.4996, 0.5949], ["C", 0.9968, 0.8358, 0.594], ["C", 0.9981, 0.3388, 0.5935], ["Si", 0.1665, 0.6676, 0.5524], ["Si", 0.3336, 0.0009, 0.5525], ["Si", 0.1666, 0.1679, 0.5524], ["Si", 0.3333, 0.5008, 0.5522], ["Si", 0.5005, 0.8345, 0.5523], ["Si", 0.5008, 0.3344, 0.5525], ["Si", 0.6659, 0.6669, 0.5528], ["Si", 0.8329, 0.0007, 0.5524], ["Si", 0.6668, 0.1673, 0.5528], ["Si", 0.8322, 0.4993, 0.5529], ["Si", 0.9992, 0.8334, 0.5524], ["Si", 0.9992, 0.3339, 0.5522], ["C", 0.1667, 0.5, 0.5384], ["C", 0.3333, 0.8333, 0.5384], ["C", 0.1667, 1.0, 0.5384], ["C", 0.3333, 0.3333, 0.5384], ["C", 0.5, 0.6667, 0.5384], ["C", 0.5, 0.1667, 0.5384], ["C", 0.6667, 0.5, 0.5384], ["C", 0.8333, 0.8333, 0.5384], ["C", 0.6667, 1.0, 0.5384], ["C", 0.8333, 0.3333, 0.5384], ["C", 0.0, 0.6667, 0.5384], ["C", 0.0, 0.1667, 0.5384], ["Si", 0.1667, 0.5, 0.4963], ["Si", 0.3333, 0.8333, 0.4963], ["Si", 0.1667, 1.0, 0.4963], ["Si", 0.3333, 0.3333, 0.4963], ["Si", 0.5, 0.6667, 0.4963], ["Si", 0.5, 0.1667, 0.4963], ["Si", 0.6667, 0.5, 0.4963], ["Si", 0.8333, 0.8333, 0.4963], ["Si", 0.6667, 1.0, 0.4963], ["Si", 0.8333, 0.3333, 0.4963], ["Si", 0.0, 0.6667, 0.4963], ["Si", 0.0, 0.1667, 0.4963], ["C", 0.1667, 0.6667, 0.4823], ["C", 0.3333, 0.0, 0.4823], ["C", 0.1667, 0.1667, 0.4823], ["C", 0.3333, 0.5, 0.4823], ["C", 0.5, 0.8333, 0.4823], ["C", 0.5, 0.3333, 0.4823], ["C", 0.6667, 0.6667, 0.4823], ["C", 0.8333, 0.0, 0.4823], ["C", 0.6667, 0.1667, 0.4823], ["C", 0.8333, 0.5, 0.4823], ["C", 0.0, 0.8333, 0.4823], ["C", 0.0, 0.3333, 0.4823], ["Si", 0.1667, 0.6667, 0.4404], ["Si", 0.3333, 0.0, 0.4404], ["Si", 0.1667, 0.1667, 0.4404], ["Si", 0.3333, 0.5, 0.4404], ["Si", 0.5, 0.8333, 0.4404], ["Si", 0.5, 0.3333, 0.4404], ["Si", 0.6667, 0.6667, 0.4404], ["Si", 0.8333, 0.0, 0.4404], ["Si", 0.6667, 0.1667, 0.4404], ["Si", 0.8333, 0.5, 0.4404], ["Si", 0.0, 0.8333, 0.4404], ["Si", 0.0, 0.3333, 0.4404], ["C", 1.0, 0.5, 0.4266], ["C", 0.1667, 0.8333, 0.4266], ["C", 0.0, 0.0, 0.4266], ["C", 0.1667, 0.3333, 0.4266], ["C", 0.3333, 0.6667, 0.4266], ["C", 0.3333, 0.1667, 0.4266], ["C", 0.5, 0.5, 0.4266], ["C", 0.6667, 0.8333, 0.4266], ["C", 0.5, 1.0, 0.4266], ["C", 0.6667, 0.3333, 0.4266], ["C", 0.8333, 0.6667, 0.4266], ["C", 0.8333, 0.1667, 0.4266], ["Si", 1.0, 0.5, 0.3846], ["Si", 0.1667, 0.8333, 0.3846], ["Si", 0.0, 0.0, 0.3846], ["Si", 0.1667, 0.3333, 0.3846], ["Si", 0.3333, 0.6667, 0.3846], ["Si", 0.3333, 0.1667, 0.3846], ["Si", 0.5, 0.5, 0.3846], ["Si", 0.6667, 0.8333, 0.3846], ["Si", 0.5, 1.0, 0.3846], ["Si", 0.6667, 0.3333, 0.3846], ["Si", 0.8333, 0.6667, 0.3846], ["Si", 0.8333, 0.1667, 0.3846], ["C", 0.1667, 0.6667, 0.3706], ["C", 0.3333, 0.0, 0.3706], ["C", 0.1667, 0.1667, 0.3706], ["C", 0.3333, 0.5, 0.3706], ["C", 0.5, 0.8333, 0.3706], ["C", 0.5, 0.3333, 0.3706], ["C", 0.6667, 0.6667, 0.3706], ["C", 0.8333, 0.0, 0.3706], ["C", 0.6667, 0.1667, 0.3706], ["C", 0.8333, 0.5, 0.3706], ["C", 0.0, 0.8333, 0.3706], ["C", 0.0, 0.3333, 0.3706], ["H", 0.1667, 0.6667, 0.3469], ["H", 0.3333, 0.0, 0.3469], ["H", 0.1667, 0.1667, 0.3469], ["H", 0.3333, 0.5, 0.3469], ["H", 0.5, 0.8333, 0.3469], ["H", 0.5, 0.3333, 0.3469], ["H", 0.6667, 0.6667, 0.3469], ["H", 0.8333, 0.0, 0.3469], ["H", 0.6667, 0.1667, 0.3469], ["H", 0.8333, 0.5, 0.3469], ["H", 0.0, 0.8333, 0.3469], ["H", 0.0, 0.3333, 0.3469], ["Si", 0.0039, 0.5078, 0.0003], ["Si", 0.1705, 0.8426, 0.0004], ["Si", 0.0064, 0.0065, 0.0009], ["Si", 0.1707, 0.3462, 0.9977], ["Si", 0.3431, 0.6737, 0.9998], ["Si", 0.335, 0.1781, 0.0007], ["Si", 0.5064, 0.5068, 0.9988], ["Si", 0.6713, 0.8417, 0.9999], ["Si", 0.4999, 0.0045, 0.9994], ["Si", 0.6671, 0.333, 0.0002], ["Si", 0.8363, 0.6736, 0.0005], ["Si", 0.838, 0.1751, 0.9988], ["C", 0.1728, 0.6739, 0.0126], ["C", 0.335, 0.0073, 0.0139], ["C", 0.1674, 0.1762, 0.0138], ["C", 0.3388, 0.5062, 0.0134], ["C", 0.5035, 0.8397, 0.014], ["C", 0.5044, 0.3405, 0.0143], ["C", 0.6707, 0.6735, 0.0138], ["C", 0.839, 0.0074, 0.0134], ["C", 0.6686, 0.1683, 0.0141], ["C", 0.8356, 0.5051, 0.0133], ["C", 0.0029, 0.8376, 0.0144], ["C", 0.0032, 0.3414, 0.0134], ["Si", 0.168, 0.6677, 0.0556], ["Si", 0.3339, 0.0014, 0.0558], ["Si", 0.1666, 0.1688, 0.0557], ["Si", 0.3343, 0.5006, 0.0554], ["Si", 0.5006, 0.8344, 0.0558], ["Si", 0.5008, 0.3347, 0.0558], ["Si", 0.667, 0.6675, 0.0557], ["Si", 0.8342, 0.0015, 0.0556], ["Si", 0.6668, 0.1665, 0.0557], ["Si", 0.8334, 0.5005, 0.0557], ["Si", 0.0004, 0.834, 0.0562], ["Si", 0.0005, 0.3344, 0.0555], ["C", 0.1667, 0.5, 0.0697], ["C", 0.3333, 0.8333, 0.0697], ["C", 0.1667, 1.0, 0.0697], ["C", 0.3333, 0.3333, 0.0697], ["C", 0.5, 0.6667, 0.0697], ["C", 0.5, 0.1667, 0.0697], ["C", 0.6667, 0.5, 0.0697], ["C", 0.8333, 0.8333, 0.0697], ["C", 0.6667, 1.0, 0.0697], ["C", 0.8333, 0.3333, 0.0697], ["C", 0.0, 0.6667, 0.0697], ["C", 0.0, 0.1667, 0.0697], ["Si", 0.1667, 0.5, 0.1117], ["Si", 0.3333, 0.8333, 0.1117], ["Si", 0.1667, 1.0, 0.1117], ["Si", 0.3333, 0.3333, 0.1117], ["Si", 0.5, 0.6667, 0.1117], ["Si", 0.5, 0.1667, 0.1117], ["Si", 0.6667, 0.5, 0.1117], ["Si", 0.8333, 0.8333, 0.1117], ["Si", 0.6667, 1.0, 0.1117], ["Si", 0.8333, 0.3333, 0.1117], ["Si", 0.0, 0.6667, 0.1117], ["Si", 0.0, 0.1667, 0.1117], ["C", 0.1667, 0.6667, 0.1257], ["C", 0.3333, 0.0, 0.1257], ["C", 0.1667, 0.1667, 0.1257], ["C", 0.3333, 0.5, 0.1257], ["C", 0.5, 0.8333, 0.1257], ["C", 0.5, 0.3333, 0.1257], ["C", 0.6667, 0.6667, 0.1257], ["C", 0.8333, 0.0, 0.1257], ["C", 0.6667, 0.1667, 0.1257], ["C", 0.8333, 0.5, 0.1257], ["C", 0.0, 0.8333, 0.1257], ["C", 0.0, 0.3333, 0.1257], ["Si", 0.1667, 0.6667, 0.1676], ["Si", 0.3333, 0.0, 0.1676], ["Si", 0.1667, 0.1667, 0.1676], ["Si", 0.3333, 0.5, 0.1676], ["Si", 0.5, 0.8333, 0.1676], ["Si", 0.5, 0.3333, 0.1676], ["Si", 0.6667, 0.6667, 0.1676], ["Si", 0.8333, 0.0, 0.1676], ["Si", 0.6667, 0.1667, 0.1676], ["Si", 0.8333, 0.5, 0.1676], ["Si", 0.0, 0.8333, 0.1676], ["Si", 0.0, 0.3333, 0.1676], ["C", 1.0, 0.5, 0.1815], ["C", 0.1667, 0.8333, 0.1815], ["C", 0.0, 0.0, 0.1815], ["C", 0.1667, 0.3333, 0.1815], ["C", 0.3333, 0.6667, 0.1815], ["C", 0.3333, 0.1667, 0.1815], ["C", 0.5, 0.5, 0.1815], ["C", 0.6667, 0.8333, 0.1815], ["C", 0.5, 1.0, 0.1815], ["C", 0.6667, 0.3333, 0.1815], ["C", 0.8333, 0.6667, 0.1815], ["C", 0.8333, 0.1667, 0.1815], ["Si", 1.0, 0.5, 0.2235], ["Si", 0.1667, 0.8333, 0.2235], ["Si", 0.0, 0.0, 0.2235], ["Si", 0.1667, 0.3333, 0.2235], ["Si", 0.3333, 0.6667, 0.2235], ["Si", 0.3333, 0.1667, 0.2235], ["Si", 0.5, 0.5, 0.2235], ["Si", 0.6667, 0.8333, 0.2235], ["Si", 0.5, 1.0, 0.2235], ["Si", 0.6667, 0.3333, 0.2235], ["Si", 0.8333, 0.6667, 0.2235], ["Si", 0.8333, 0.1667, 0.2235], ["C", 0.1667, 0.6667, 0.2375], ["C", 0.3333, 0.0, 0.2375], ["C", 0.1667, 0.1667, 0.2375], ["C", 0.3333, 0.5, 0.2375], ["C", 0.5, 0.8333, 0.2375], ["C", 0.5, 0.3333, 0.2375], ["C", 0.6667, 0.6667, 0.2375], ["C", 0.8333, 0.0, 0.2375], ["C", 0.6667, 0.1667, 0.2375], ["C", 0.8333, 0.5, 0.2375], ["C", 0.0, 0.8333, 0.2375], ["C", 0.0, 0.3333, 0.2375], ["H", 0.1667, 0.6667, 0.2612], ["H", 0.3333, 0.0, 0.2612], ["H", 0.1667, 0.1667, 0.2612], ["H", 0.3333, 0.5, 0.2612], ["H", 0.5, 0.8333, 0.2612], ["H", 0.5, 0.3333, 0.2612], ["H", 0.6667, 0.6667, 0.2612], ["H", 0.8333, 0.0, 0.2612], ["H", 0.6667, 0.1667, 0.2612], ["H", 0.8333, 0.5, 0.2612], ["H", 0.0, 0.8333, 0.2612], ["H", 0.0, 0.3333, 0.2612], ["N", 0.95, 0.5208, 0.7516], ["Al", 0.4671, 0.4046, 0.736], ["Al", 0.999, 0.6658, 0.934], ["Al", 0.8927, 0.3829, 0.7811], ["O", 0.517, 0.6048, 0.7413], ["O", 0.1734, 0.1958, 0.9197], ["N", 0.1855, 0.6974, 0.9192], ["N", 0.6095, 0.2413, 0.8682], ["Al", 0.6945, 0.4271, 0.8877], ["Al", 0.1735, 0.5267, 0.6644], ["N", 0.006, 0.5154, 0.6468], ["N", 0.6813, 0.7461, 0.9105], ["N", 0.6473, 0.001, 0.9045], ["N", 0.8019, 0.4479, 0.8122], ["Al", 0.848, 0.8468, 0.9422], ["Al", 0.1416, 0.0039, 0.6676], ["N", 0.2999, 0.099, 0.8526], ["O", 0.7954, 0.8417, 0.7478], ["N", 0.1743, 0.3662, 0.9595], ["Al", 0.4861, 0.669, 0.7766], ["N", 0.8701, 0.0428, 0.7016], ["N", 0.6653, 0.3244, 0.9622], ["Si", 0.3064, 0.2334, 0.8325], ["N", 0.7576, 0.192, 0.7623], ["Al", 0.1176, 0.3036, 0.8227], ["Si", 0.3581, 0.8379, 0.7749], ["Al", 0.2094, 0.5434, 0.9379], ["N", 0.7794, 0.611, 0.8641], ["N", 0.6748, 0.8478, 0.9617], ["Al", 0.0135, 0.3521, 0.8753], ["N", 0.6343, 0.4179, 0.7564], ["N", 0.5084, 0.8467, 0.7932], ["Al", 0.9035, 0.6312, 0.8316], ["N", 0.2389, 0.8587, 0.7976], ["Al", 0.2122, 0.4768, 0.7703], ["N", 0.2472, 0.3509, 0.7467], ["Al", 0.4669, 0.5166, 0.8238], ["N", 0.8279, 0.4976, 0.9187], ["N", 0.9134, 0.7432, 0.7974], ["O", 0.8403, 0.6814, 0.9627], ["N", 0.8393, 0.1827, 0.9602], ["Al", 0.9932, 0.6882, 0.6686], ["N", 0.5177, 0.8174, 0.7031], ["N", 0.3333, 0.1892, 0.9633], ["Si", 0.5397, 0.1533, 0.671], ["N", 0.0055, 0.3519, 0.7024], ["Al", 0.6585, 0.4746, 0.942], ["Al", 0.3324, 0.6754, 0.7158], ["N", 0.3741, 0.0273, 0.6929], ["Si", 0.7544, 0.9285, 0.8986], ["O", 0.0037, 0.5159, 0.9625], ["Al", 0.5295, 0.6745, 0.9402], ["N", 0.9942, 0.0097, 0.6453], ["N", 0.6709, 0.8424, 0.6474], ["N", 0.1171, 0.9888, 0.7489], ["N", 0.4945, 0.0036, 0.9605], ["Al", 0.6719, 0.5029, 0.6715], ["Al", 0.205, 0.7115, 0.8776], ["Al", 0.4139, 0.1793, 0.8866], ["N", 0.5058, 0.0013, 0.6482], ["N", 0.8305, 0.9022, 0.8651], ["O", 0.6723, 0.6819, 0.6898], ["N", 0.8443, 0.1821, 0.6479], ["Al", 0.7284, 0.5479, 0.7874], ["Al", 0.8345, 0.1837, 0.7211], ["O", 0.4898, 0.3531, 0.8219], ["Al", 0.3173, 0.8785, 0.9373], ["Al", 0.0855, 0.8516, 0.7789], ["Al", 0.6671, 0.6974, 0.8697], ["Al", 0.5631, 0.2017, 0.764], ["Al", 0.8382, 0.8301, 0.6647], ["O", 0.1522, 0.358, 0.6443], ["O", 0.5654, 0.153, 0.8022], ["N", 0.5038, 0.3683, 0.6965], ["Al", 0.3121, 0.8551, 0.6677], ["O", 0.9908, 0.8266, 0.9166], ["N", 0.1565, 0.5299, 0.8661], ["N", 0.1622, 0.8507, 0.6467], ["O", 0.8929, 0.0176, 0.9208], ["N", 0.8469, 0.508, 0.6936], ["Al", 0.6247, 0.2959, 0.8283], ["N", 0.6662, 0.1437, 0.6964], ["O", 0.0715, 0.769, 0.8563], ["O", 0.3407, 0.1819, 0.6451], ["N", 0.3764, 0.8676, 0.8591], ["N", 0.6569, 0.3197, 0.6502], ["N", 0.1836, 0.1873, 0.8048], ["Al", 0.7946, 0.82, 0.7889], ["Al", 0.6956, 0.0131, 0.6673], ["Al", 0.5749, 0.0463, 0.8716], ["N", 0.9924, 0.8512, 0.6916], ["O", 0.8317, 0.99, 0.8041], ["O", 0.3469, 0.5238, 0.7976], ["Al", 0.939, 0.7976, 0.8784], ["Si", 0.8351, 0.0351, 0.8402], ["N", 0.9598, 0.2094, 0.8483], ["Al", 0.4826, 0.1754, 0.9448], ["N", 0.5112, 0.3487, 0.9123], ["Al", 0.495, 0.8203, 0.8361], ["N", 0.4952, 0.6576, 0.8534], ["O", 0.3889, 0.2054, 0.7517], ["Al", 0.5118, 0.9829, 0.7147], ["N", 0.629, 0.6467, 0.7981], ["O", 0.3064, 0.5211, 0.693], ["O", 0.0141, 0.9937, 0.9638], ["O", 0.3571, 0.6769, 0.9623], ["Si", 0.3727, 0.3222, 0.6698], ["O", 0.1678, 0.8485, 0.9633], ["N", 0.3395, 0.0391, 0.9165], ["Al", 0.3407, 0.3512, 0.9386], ["Al", 0.1783, 0.3423, 0.7097], ["Al", 0.664, 0.0468, 0.7964], ["N", 0.2887, 0.3692, 0.8488], ["Al", 0.1846, 0.05, 0.9379], ["O", 0.979, 0.3304, 0.9139], ["Al", 0.0248, 0.5345, 0.7145], ["O", 0.3418, 0.6769, 0.6452], ["N", 0.1953, 0.2108, 0.6854], ["O", 0.0559, 0.383, 0.7934], ["Al", 0.2656, 0.9252, 0.837], ["Al", 0.0023, 0.1676, 0.6669], ["O", 0.3529, 0.5349, 0.9145], ["N", 0.6627, 0.0088, 0.8399], ["Al", 0.8492, 0.3552, 0.6666], ["N", 0.5163, 0.513, 0.9602], ["Al", 0.6676, 0.0146, 0.9459], ["Al", 0.9559, 0.9418, 0.7223], ["Al", 0.0159, 0.2055, 0.9364], ["Al", 0.515, 0.6752, 0.6664], ["Al", 0.214, 0.1822, 0.7661], ["Al", 0.3003, 0.0362, 0.7307], ["N", 0.8248, 0.662, 0.6466], ["N", 0.4809, 0.4907, 0.6483], ["N", 0.4284, 0.9838, 0.75], ["N", 0.1849, 0.6816, 0.6932], ["Al", 0.8493, 0.3566, 0.9419], ["Al", 0.7854, 0.478, 0.7318], ["Al", 0.323, 0.5205, 0.8731], ["Al", 0.6459, 0.7617, 0.7216], ["N", 0.3004, 0.6698, 0.7561]]}, "structure_after_r2scan": {"lattice_angstrom": [[9.228, 5.328, 0.0], [-9.228, 5.328, 0.0], [0.0, 0.0, 45.068]], "sites_fractional": [["Si", 0.9982, 0.5005, 0.6086], ["Si", 0.1622, 0.8343, 0.6085], ["Si", 0.9956, 0.998, 0.6078], ["Si", 0.1612, 0.3359, 0.6076], ["Si", 0.3335, 0.6677, 0.607], ["Si", 0.3332, 0.1673, 0.607], ["Si", 0.4936, 0.4944, 0.6092], ["Si", 0.6666, 0.8327, 0.6087], ["Si", 0.4991, 0.9987, 0.6089], ["Si", 0.6622, 0.3261, 0.6101], ["Si", 0.8278, 0.6604, 0.6086], ["Si", 0.8346, 0.1673, 0.6088], ["C", 0.1663, 0.668, 0.5946], ["C", 0.3323, 0.0, 0.5946], ["C", 0.1656, 0.1683, 0.5949], ["C", 0.3308, 0.4996, 0.5943], ["C", 0.4994, 0.8331, 0.5945], ["C", 0.4996, 0.3323, 0.5946], ["C", 0.6614, 0.663, 0.5949], ["C", 0.8308, 0.9996, 0.5939], ["C", 0.6652, 0.1642, 0.5948], ["C", 0.8286, 0.4946, 0.5948], ["C", 0.9954, 0.8305, 0.594], ["C", 0.9968, 0.3337, 0.5935], ["Si", 0.1664, 0.6668, 0.5524], ["Si", 0.3333, 1.0, 0.5524], ["Si", 0.1664, 0.167, 0.5524], ["Si", 0.333, 0.4999, 0.5522], ["Si", 0.5001, 0.8335, 0.5524], ["Si", 0.5007, 0.3336, 0.5524], ["Si", 0.6656, 0.6659, 0.5528], ["Si", 0.8326, 0.9998, 0.5523], ["Si", 0.6666, 0.1664, 0.5527], ["Si", 0.832, 0.4983, 0.5528], ["Si", 0.9989, 0.8325, 0.5524], ["Si", 0.9989, 0.3332, 0.5521], ["C", 0.1667, 0.5, 0.5384], ["C", 0.3333, 0.8333, 0.5384], ["C", 0.1667, 1.0, 0.5384], ["C", 0.3333, 0.3333, 0.5384], ["C", 0.5, 0.6667, 0.5384], ["C", 0.5, 0.1667, 0.5384], ["C", 0.6667, 0.5, 0.5384], ["C", 0.8333, 0.8333, 0.5384], ["C", 0.6667, 1.0, 0.5384], ["C", 0.8333, 0.3333, 0.5384], ["C", 0.0, 0.6667, 0.5384], ["C", 0.0, 0.1667, 0.5384], ["Si", 0.1667, 0.5, 0.4963], ["Si", 0.3333, 0.8333, 0.4963], ["Si", 0.1667, 1.0, 0.4963], ["Si", 0.3333, 0.3333, 0.4963], ["Si", 0.5, 0.6667, 0.4963], ["Si", 0.5, 0.1667, 0.4963], ["Si", 0.6667, 0.5, 0.4963], ["Si", 0.8333, 0.8333, 0.4963], ["Si", 0.6667, 1.0, 0.4963], ["Si", 0.8333, 0.3333, 0.4963], ["Si", 0.0, 0.6667, 0.4963], ["Si", 0.0, 0.1667, 0.4963], ["C", 0.1667, 0.6667, 0.4823], ["C", 0.3333, 0.0, 0.4823], ["C", 0.1667, 0.1667, 0.4823], ["C", 0.3333, 0.5, 0.4823], ["C", 0.5, 0.8333, 0.4823], ["C", 0.5, 0.3333, 0.4823], ["C", 0.6667, 0.6667, 0.4823], ["C", 0.8333, 0.0, 0.4823], ["C", 0.6667, 0.1667, 0.4823], ["C", 0.8333, 0.5, 0.4823], ["C", 0.0, 0.8333, 0.4823], ["C", 0.0, 0.3333, 0.4823], ["Si", 0.1667, 0.6667, 0.4404], ["Si", 0.3333, 0.0, 0.4404], ["Si", 0.1667, 0.1667, 0.4404], ["Si", 0.3333, 0.5, 0.4404], ["Si", 0.5, 0.8333, 0.4404], ["Si", 0.5, 0.3333, 0.4404], ["Si", 0.6667, 0.6667, 0.4404], ["Si", 0.8333, 0.0, 0.4404], ["Si", 0.6667, 0.1667, 0.4404], ["Si", 0.8333, 0.5, 0.4404], ["Si", 0.0, 0.8333, 0.4404], ["Si", 0.0, 0.3333, 0.4404], ["C", 1.0, 0.5, 0.4266], ["C", 0.1667, 0.8333, 0.4266], ["C", 0.0, 0.0, 0.4266], ["C", 0.1667, 0.3333, 0.4266], ["C", 0.3333, 0.6667, 0.4266], ["C", 0.3333, 0.1667, 0.4266], ["C", 0.5, 0.5, 0.4266], ["C", 0.6667, 0.8333, 0.4266], ["C", 0.5, 1.0, 0.4266], ["C", 0.6667, 0.3333, 0.4266], ["C", 0.8333, 0.6667, 0.4266], ["C", 0.8333, 0.1667, 0.4266], ["Si", 1.0, 0.5, 0.3846], ["Si", 0.1667, 0.8333, 0.3846], ["Si", 0.0, 0.0, 0.3846], ["Si", 0.1667, 0.3333, 0.3846], ["Si", 0.3333, 0.6667, 0.3846], ["Si", 0.3333, 0.1667, 0.3846], ["Si", 0.5, 0.5, 0.3846], ["Si", 0.6667, 0.8333, 0.3846], ["Si", 0.5, 1.0, 0.3846], ["Si", 0.6667, 0.3333, 0.3846], ["Si", 0.8333, 0.6667, 0.3846], ["Si", 0.8333, 0.1667, 0.3846], ["C", 0.1667, 0.6667, 0.3706], ["C", 0.3333, 0.0, 0.3706], ["C", 0.1667, 0.1667, 0.3706], ["C", 0.3333, 0.5, 0.3706], ["C", 0.5, 0.8333, 0.3706], ["C", 0.5, 0.3333, 0.3706], ["C", 0.6667, 0.6667, 0.3706], ["C", 0.8333, 0.0, 0.3706], ["C", 0.6667, 0.1667, 0.3706], ["C", 0.8333, 0.5, 0.3706], ["C", 0.0, 0.8333, 0.3706], ["C", 0.0, 0.3333, 0.3706], ["H", 0.1667, 0.6667, 0.3469], ["H", 0.3333, 0.0, 0.3469], ["H", 0.1667, 0.1667, 0.3469], ["H", 0.3333, 0.5, 0.3469], ["H", 0.5, 0.8333, 0.3469], ["H", 0.5, 0.3333, 0.3469], ["H", 0.6667, 0.6667, 0.3469], ["H", 0.8333, 0.0, 0.3469], ["H", 0.6667, 0.1667, 0.3469], ["H", 0.8333, 0.5, 0.3469], ["H", 0.0, 0.8333, 0.3469], ["H", 0.0, 0.3333, 0.3469], ["Si", 0.0015, 0.5017, 0.0002], ["Si", 0.1692, 0.8371, 0.0003], ["Si", 0.0049, 0.0006, 0.0008], ["Si", 0.1686, 0.3397, 0.9977], ["Si", 0.3415, 0.6675, 0.9997], ["Si", 0.3337, 0.1719, 0.0005], ["Si", 0.505, 0.5, 0.9989], ["Si", 0.6701, 0.8349, 0.9998], ["Si", 0.4984, 0.998, 0.9994], ["Si", 0.665, 0.3265, 0.0001], ["Si", 0.8353, 0.6675, 0.0005], ["Si", 0.8357, 0.1682, 0.9988], ["C", 0.1713, 0.6686, 0.0123], ["C", 0.3341, 0.0022, 0.0139], ["C", 0.1663, 0.1706, 0.0136], ["C", 0.3374, 0.5007, 0.0133], ["C", 0.5023, 0.834, 0.0138], ["C", 0.503, 0.3348, 0.0143], ["C", 0.6695, 0.6677, 0.0137], ["C", 0.8376, 0.0018, 0.0134], ["C", 0.6673, 0.1629, 0.014], ["C", 0.8338, 0.4996, 0.0132], ["C", 0.0019, 0.8327, 0.0143], ["C", 0.0013, 0.3359, 0.0133], ["Si", 0.1678, 0.6669, 0.0555], ["Si", 0.3337, 0.0005, 0.0558], ["Si", 0.1663, 0.1679, 0.0556], ["Si", 0.3341, 0.4997, 0.0554], ["Si", 0.5004, 0.8334, 0.0557], ["Si", 0.5005, 0.3338, 0.0558], ["Si", 0.6668, 0.6665, 0.0557], ["Si", 0.8341, 0.0006, 0.0555], ["Si", 0.6665, 0.1655, 0.0557], ["Si", 0.8329, 0.4995, 0.0557], ["Si", 0.0002, 0.8332, 0.0561], ["Si", 0.0001, 0.3333, 0.0554], ["C", 0.1667, 0.5, 0.0697], ["C", 0.3333, 0.8333, 0.0697], ["C", 0.1667, 1.0, 0.0697], ["C", 0.3333, 0.3333, 0.0697], ["C", 0.5, 0.6667, 0.0697], ["C", 0.5, 0.1667, 0.0697], ["C", 0.6667, 0.5, 0.0697], ["C", 0.8333, 0.8333, 0.0697], ["C", 0.6667, 1.0, 0.0697], ["C", 0.8333, 0.3333, 0.0697], ["C", 0.0, 0.6667, 0.0697], ["C", 0.0, 0.1667, 0.0697], ["Si", 0.1667, 0.5, 0.1117], ["Si", 0.3333, 0.8333, 0.1117], ["Si", 0.1667, 1.0, 0.1117], ["Si", 0.3333, 0.3333, 0.1117], ["Si", 0.5, 0.6667, 0.1117], ["Si", 0.5, 0.1667, 0.1117], ["Si", 0.6667, 0.5, 0.1117], ["Si", 0.8333, 0.8333, 0.1117], ["Si", 0.6667, 1.0, 0.1117], ["Si", 0.8333, 0.3333, 0.1117], ["Si", 0.0, 0.6667, 0.1117], ["Si", 0.0, 0.1667, 0.1117], ["C", 0.1667, 0.6667, 0.1257], ["C", 0.3333, 0.0, 0.1257], ["C", 0.1667, 0.1667, 0.1257], ["C", 0.3333, 0.5, 0.1257], ["C", 0.5, 0.8333, 0.1257], ["C", 0.5, 0.3333, 0.1257], ["C", 0.6667, 0.6667, 0.1257], ["C", 0.8333, 0.0, 0.1257], ["C", 0.6667, 0.1667, 0.1257], ["C", 0.8333, 0.5, 0.1257], ["C", 0.0, 0.8333, 0.1257], ["C", 0.0, 0.3333, 0.1257], ["Si", 0.1667, 0.6667, 0.1676], ["Si", 0.3333, 0.0, 0.1676], ["Si", 0.1667, 0.1667, 0.1676], ["Si", 0.3333, 0.5, 0.1676], ["Si", 0.5, 0.8333, 0.1676], ["Si", 0.5, 0.3333, 0.1676], ["Si", 0.6667, 0.6667, 0.1676], ["Si", 0.8333, 0.0, 0.1676], ["Si", 0.6667, 0.1667, 0.1676], ["Si", 0.8333, 0.5, 0.1676], ["Si", 0.0, 0.8333, 0.1676], ["Si", 0.0, 0.3333, 0.1676], ["C", 1.0, 0.5, 0.1815], ["C", 0.1667, 0.8333, 0.1815], ["C", 0.0, 0.0, 0.1815], ["C", 0.1667, 0.3333, 0.1815], ["C", 0.3333, 0.6667, 0.1815], ["C", 0.3333, 0.1667, 0.1815], ["C", 0.5, 0.5, 0.1815], ["C", 0.6667, 0.8333, 0.1815], ["C", 0.5, 1.0, 0.1815], ["C", 0.6667, 0.3333, 0.1815], ["C", 0.8333, 0.6667, 0.1815], ["C", 0.8333, 0.1667, 0.1815], ["Si", 1.0, 0.5, 0.2235], ["Si", 0.1667, 0.8333, 0.2235], ["Si", 0.0, 0.0, 0.2235], ["Si", 0.1667, 0.3333, 0.2235], ["Si", 0.3333, 0.6667, 0.2235], ["Si", 0.3333, 0.1667, 0.2235], ["Si", 0.5, 0.5, 0.2235], ["Si", 0.6667, 0.8333, 0.2235], ["Si", 0.5, 1.0, 0.2235], ["Si", 0.6667, 0.3333, 0.2235], ["Si", 0.8333, 0.6667, 0.2235], ["Si", 0.8333, 0.1667, 0.2235], ["C", 0.1667, 0.6667, 0.2375], ["C", 0.3333, 0.0, 0.2375], ["C", 0.1667, 0.1667, 0.2375], ["C", 0.3333, 0.5, 0.2375], ["C", 0.5, 0.8333, 0.2375], ["C", 0.5, 0.3333, 0.2375], ["C", 0.6667, 0.6667, 0.2375], ["C", 0.8333, 0.0, 0.2375], ["C", 0.6667, 0.1667, 0.2375], ["C", 0.8333, 0.5, 0.2375], ["C", 0.0, 0.8333, 0.2375], ["C", 0.0, 0.3333, 0.2375], ["H", 0.1667, 0.6667, 0.2612], ["H", 0.3333, 0.0, 0.2612], ["H", 0.1667, 0.1667, 0.2612], ["H", 0.3333, 0.5, 0.2612], ["H", 0.5, 0.8333, 0.2612], ["H", 0.5, 0.3333, 0.2612], ["H", 0.6667, 0.6667, 0.2612], ["H", 0.8333, 0.0, 0.2612], ["H", 0.6667, 0.1667, 0.2612], ["H", 0.8333, 0.5, 0.2612], ["H", 0.0, 0.8333, 0.2612], ["H", 0.0, 0.3333, 0.2612], ["N", 0.9454, 0.4999, 0.7515], ["Al", 0.4617, 0.3818, 0.7356], ["Al", 0.993, 0.6511, 0.9342], ["Al", 0.8874, 0.3631, 0.7813], ["O", 0.5108, 0.5809, 0.7414], ["O", 0.1693, 0.1833, 0.9198], ["N", 0.1813, 0.6832, 0.9191], ["N", 0.6059, 0.223, 0.8683], ["Al", 0.6906, 0.4102, 0.8875], ["Al", 0.17, 0.514, 0.6643], ["N", 0.0038, 0.5067, 0.6468], ["N", 0.676, 0.7298, 0.9106], ["N", 0.6412, 0.9819, 0.9043], ["N", 0.7955, 0.4262, 0.8122], ["Al", 0.8468, 0.8348, 0.9422], ["Al", 0.1353, 0.9902, 0.6678], ["N", 0.2989, 0.0803, 0.8523], ["O", 0.7882, 0.819, 0.7477], ["N", 0.1704, 0.3555, 0.9593], ["Al", 0.4792, 0.6465, 0.7766], ["N", 0.8783, 0.0348, 0.7032], ["N", 0.6609, 0.3124, 0.9619], ["Si", 0.3021, 0.2133, 0.8323], ["N", 0.7506, 0.1724, 0.7624], ["Al", 0.112, 0.2813, 0.8226], ["Si", 0.3525, 0.8163, 0.7751], ["Al", 0.2078, 0.5315, 0.938], ["N", 0.7752, 0.5927, 0.8639], ["N", 0.6737, 0.8372, 0.9615], ["Al", 0.0073, 0.332, 0.8753], ["N", 0.629, 0.396, 0.7562], ["N", 0.5032, 0.8257, 0.7931], ["Al", 0.8977, 0.61, 0.8314], ["N", 0.2323, 0.8357, 0.7977], ["Al", 0.2064, 0.4544, 0.7705], ["N", 0.2405, 0.3289, 0.7465], ["Al", 0.4611, 0.4964, 0.824], ["N", 0.8231, 0.4828, 0.9185], ["N", 0.9054, 0.719, 0.7972], ["O", 0.8416, 0.6741, 0.9627], ["N", 0.8357, 0.1708, 0.96], ["Al", 0.9893, 0.6756, 0.6682], ["N", 0.5125, 0.7975, 0.7036], ["N", 0.3321, 0.1802, 0.963], ["Si", 0.5335, 0.146, 0.6719], ["N", 0.0025, 0.3379, 0.702], ["Al", 0.6512, 0.459, 0.9412], ["Al", 0.3263, 0.6572, 0.716], ["N", 0.3708, 0.0118, 0.6934], ["Si", 0.7498, 0.9109, 0.8984], ["O", 0.9984, 0.5051, 0.9625], ["Al", 0.528, 0.6636, 0.9406], ["N", 0.9893, 0.9976, 0.6455], ["N", 0.6673, 0.8327, 0.6476], ["N", 0.112, 0.9662, 0.7493], ["N", 0.4917, 0.9926, 0.9603], ["Al", 0.6695, 0.4916, 0.6709], ["Al", 0.2003, 0.6923, 0.8776], ["Al", 0.4108, 0.1639, 0.8864], ["N", 0.5019, 0.9941, 0.648], ["N", 0.8244, 0.8822, 0.865], ["O", 0.6677, 0.6653, 0.6896], ["N", 0.8411, 0.1717, 0.6477], ["Al", 0.7188, 0.5244, 0.7877], ["Al", 0.8313, 0.1672, 0.721], ["O", 0.4856, 0.334, 0.8218], ["Al", 0.3129, 0.8655, 0.9373], ["Al", 0.0784, 0.8283, 0.779], ["Al", 0.6612, 0.6772, 0.87], ["Al", 0.5581, 0.1808, 0.7639], ["Al", 0.8342, 0.8188, 0.6648], ["O", 0.1491, 0.3492, 0.6441], ["O", 0.5574, 0.1312, 0.8022], ["N", 0.5008, 0.347, 0.6956], ["Al", 0.3081, 0.8429, 0.6676], ["O", 0.9841, 0.8094, 0.9163], ["N", 0.1512, 0.5101, 0.866], ["N", 0.1593, 0.8404, 0.6467], ["O", 0.8884, 0.003, 0.9203], ["N", 0.8432, 0.4941, 0.6938], ["Al", 0.6183, 0.2741, 0.8283], ["N", 0.6614, 0.1268, 0.6964], ["O", 0.0665, 0.75, 0.856], ["O", 0.3438, 0.1732, 0.6447], ["N", 0.372, 0.8475, 0.8591], ["N", 0.6553, 0.3102, 0.6501], ["N", 0.1792, 0.1665, 0.8047], ["Al", 0.788, 0.7976, 0.7887], ["Al", 0.6827, 0.0039, 0.6646], ["Al", 0.5693, 0.0269, 0.8714], ["N", 0.9875, 0.836, 0.6915], ["O", 0.8264, 0.9677, 0.8042], ["O", 0.3404, 0.5021, 0.7977], ["Al", 0.9339, 0.7787, 0.8782], ["Si", 0.8298, 0.0151, 0.8401], ["N", 0.9543, 0.1896, 0.8481], ["Al", 0.4795, 0.162, 0.9448], ["N", 0.5077, 0.3356, 0.9114], ["Al", 0.4901, 0.7998, 0.836], ["N", 0.4898, 0.6373, 0.8535], ["O", 0.3834, 0.1843, 0.7513], ["Al", 0.5079, 0.9644, 0.7146], ["N", 0.6216, 0.6245, 0.7981], ["O", 0.3007, 0.5044, 0.6932], ["O", 0.0118, 0.987, 0.9636], ["O", 0.3566, 0.6666, 0.962], ["Si", 0.37, 0.3101, 0.6692], ["O", 0.1663, 0.8429, 0.963], ["N", 0.3359, 0.0261, 0.9166], ["Al", 0.3362, 0.34, 0.9387], ["Al", 0.1731, 0.3249, 0.7095], ["Al", 0.6574, 0.0268, 0.7963], ["N", 0.2836, 0.3487, 0.8487], ["Al", 0.1835, 0.0396, 0.9383], ["O", 0.9714, 0.3129, 0.9136], ["Al", 0.0204, 0.5191, 0.7142], ["O", 0.3388, 0.6677, 0.6455], ["N", 0.194, 0.199, 0.6845], ["O", 0.0501, 0.3612, 0.7934], ["Al", 0.2611, 0.9051, 0.837], ["Al", 0.9966, 0.1544, 0.6672], ["O", 0.3484, 0.5185, 0.9145], ["N", 0.6577, 0.9898, 0.8396], ["Al", 0.846, 0.3448, 0.6661], ["N", 0.5138, 0.5013, 0.96], ["Al", 0.6643, 0.0016, 0.9458], ["Al", 0.9514, 0.924, 0.7226], ["Al", 0.0112, 0.1908, 0.9366], ["Al", 0.5117, 0.664, 0.6666], ["Al", 0.2076, 0.1602, 0.7659], ["Al", 0.2939, 0.013, 0.7311], ["N", 0.8214, 0.6516, 0.6464], ["N", 0.4782, 0.48, 0.6483], ["N", 0.4227, 0.9617, 0.7499], ["N", 0.1818, 0.6678, 0.6935], ["Al", 0.8453, 0.3435, 0.942], ["Al", 0.7813, 0.4603, 0.7318], ["Al", 0.3176, 0.5001, 0.8732], ["Al", 0.638, 0.7378, 0.7219], ["N", 0.2957, 0.6481, 0.7564]]}, "definitions": "The barrier for holes is the channel's valence edge less the insulator's, and that for electrons is the insulator's conduction edge less the channel's. By our own rule, the glass's valence edge passes over one filled level for every 20 anions, which in oxides usually puts it 0.2 to 0.7 eV under the highest, and with nitrogen can put it further. Its conduction edge passes over up to as many empty levels that are spread over fewer than ten atoms.", "run_times": ["r²SCAN and HSE06 on the channel's crystal (8 atoms): 8 s on 16 vCPUs (Intel Xeon).", "melt, quench and vibrations of the glass with PET-MAD, 6 runs (131 atoms): 1,209 to 3,843 s each on 4 vCPUs (AMD EPYC, Intel Xeon).", "r²SCAN relaxation of the glass in the DFT code, 6 runs (131 atoms): 107 to 351 s each on 16 vCPUs (AMD EPYC, Intel Xeon).", "levels of the glass in the DFT code, once with HSE06 and twice with dielectric-dependent PBE0, 6 runs (131 atoms): 126 to 212 s each on 16 vCPUs (AMD EPYC, Intel Xeon).", "melt and quench of the insulator on the channel with PET-MAD, 10 runs (308 atoms): 922 to 2,103 s each on 16 vCPUs (AMD EPYC, Intel Xeon).", "r²SCAN relaxation of the stack in the DFT code, 10 runs (404 atoms): 132 to 825 s each on 16 vCPUs (AMD EPYC, Intel Xeon)."]}